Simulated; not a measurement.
{"formula": "Cs4CeAc3S8", "space_group": "R-3m", "property": "electric field gradients and quadrupole couplings", "method": {"name": "r²SCAN+rVV10", "program": "dft", "known_error": "In our tests on 74 crystals, none a known magnet or with a U, 83 quadrupole couplings lay typically 10% from the measured ones, but small ones can be far off, and in four salts with nearly degenerate d orbitals Fe's Mössbauer splittings were mostly 1.6 to 3 times too large."}, "notes": ["The gradients are for atoms at rest. Vzz is the tensor's principal value of largest size. A coupling is the size of eQVzz/h, for the isotope's tabulated quadrupole moment Q (Stone, IAEA, INDC(NDS)-0833, 2021). A site's number counts its element's sites in the structure's order.", "Spin–orbit coupling is left out, which can move the gradients at and beside Ce. In our tests it moved some heavy elements' by next to nothing, and Bi's in Bi₂Se₃ by over half.", "We haven't compared a gradient at Ac with measurement, so the known error doesn't cover it.", "The gradients are those of the magnetic state, whose order, uneven filling of the orbitals or slight distortion can give a site a gradient or an asymmetry that the structure's symmetry forbids. Where it makes a site's atoms differ, the largest is given. An NQR line leaves out the hyperfine field of that order, which would split it.", "The remaining notes are on the crystal's structure and ground state.", "r²SCAN leaves the 4f electron of trivalent Ce at the Fermi level, which can make an insulator a metal. A partly filled 4f shell has several states in r²SCAN, and a calculation can end in one that is up to 0.1 eV per atom above the lowest.", "r²SCAN+rVV10 can choose the wrong magnetic order, or give one to a crystal that really has none."], "caution": "The crystal's structure or ground state is in some doubt; see the notes after the results.", "values": {"sites": {"Cs1": {"Vzz_1e21_V_per_m2": -10.3, "asymmetry": 0.0, "isotope": "133Cs", "quadrupole_coupling_size_MHz": 0.852, "highest_NQR_line_MHz": 0.183}, "Cs2": {"Vzz_1e21_V_per_m2": -12.3, "asymmetry": 0.14, "isotope": "133Cs", "quadrupole_coupling_size_MHz": 1.02, "highest_NQR_line_MHz": 0.217}, "Ce": {"Vzz_1e21_V_per_m2": null}, "Ac": {"Vzz_1e21_V_per_m2": 16.9, "asymmetry": 0.22}, "S1": {"Vzz_1e21_V_per_m2": 0.53, "asymmetry": 0.0, "Vzz_axis": "along c", "isotope": "33S", "quadrupole_coupling_size_MHz": 0.886, "highest_NQR_line_MHz": 0.443}, "S2": {"Vzz_1e21_V_per_m2": 0.91, "asymmetry": 0.35, "Vzz_axis": "towards a neighbouring Ce", "isotope": "33S", "quadrupole_coupling_size_MHz": 1.53, "highest_NQR_line_MHz": 0.778}}}, "structure": {"cell": {"a": 8.811, "c": 24.151}, "sites": [["Cs", "3a", 0, 0, 0], ["Cs", "9e", 0.5, 0, 0], ["Ce", "3b", 0, 0, 0.5], ["Ac", "9d", 0.5, 0, 0.5], ["S", "6c", 0, 0, 0.2321], ["S", "18h", 0.1621, 0.8379, 0.5639]], "relaxed_in": "r²SCAN+rVV10", "starting_structure": "a calculated one from the Alexandria database"}, "ground_state": {"method": "r²SCAN+rVV10", "program": "dft", "energy_above_hull_meV_per_atom": 6, "magnetic_order": "ferromagnetic", "kind_of_order_is_decided_in_this_method": false}, "notes_on_the_results": {"notes": ["In 10²¹ V/m², Vzz comes out as +4.71 (asymmetry 0.00) at Ce. That isn't given as a value, since the f shell may be partly filled, and this calculation can't be relied on for which of its orbitals are filled.", "By Löwdin's projections, S1's p orbital along the axis of Vzz holds 1.55 electrons, and the two across it 1.57 each on average; S2's p orbital along the axis of Vzz holds 1.56 electrons, and the two across it 1.58 each on average. These counts move charge from anions to cations, so they compare only between sites with like neighbours, and to about 0.03 electron. In our tests an imbalance of under 0.2 electron followed the gradient poorly.", "The remaining notes are on the crystal's structure and ground state.", "The magnetic order is undecided, since the lowest states are too close to rank with confidence. The spins lie 8.8 Å or more apart and hardly couple, so they would be paramagnetic at all but the lowest temperatures.", "Beside the open 4f shell of trivalent Ce, the gap in r²SCAN+rVV10 usually opens at the 4f levels, and one of this size was typically a third of HSE06's in our tests."]}, "run_times": {"this_property": ["r²SCAN+rVV10 single point with electric field gradients (16 atoms, 128 k-points, spin-polarised): 52 s on 16 vCPUs (Intel Xeon).", "r²SCAN+rVV10 single point (16 atoms, 128 k-points, spin-polarised): 26 s on 16 vCPUs (AMD EPYC).", "Together these used 21 vCPU-minutes."]}}